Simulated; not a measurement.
{"material": "amorphous Si₈₉Al₁₁ oxynitride with 56% N", "nominal_atomic_percent": {"Al": 4.37, "N": 33.77, "O": 26.54, "Si": 35.32}, "how_its_cells_were_made": "The learned potential PET-MAD-S 1.6 cooled 6 melts of about 102 atoms (starting temperature 3600 to 4200 K) at 79 to 91 K/ps, with its pressure corrected to DFT's, to 45% of their starting temperature, and then to 300 K in a few ps. VASP, in r²SCAN+rVV10 without spin, then relaxed each glass's atoms and volume at 0 K. Springs kept the hot anions from pairing. So fast a quench leaves more disorder than a real glass has, and the composition may really crystallise or unmix.", "cell": "Number 2 of 6. One cell's values scatter about the glass's.", "atoms_in_the_cell": {"Al": 5, "N": 35, "O": 27, "Si": 36}, "structure": {"method": "A learned potential's quench, last relaxed in r²SCAN+rVV10 by our DFT code.", "cubic_cell_side_angstrom": 10.605, "positions_angstrom": {"Al": [[1.57, 7.01, 2.65], [4.92, 3.11, 1.29], [6.01, 6.69, 5.61], [3.49, 7.97, 4.9], [3.12, 0.22, 2.83]], "N": [[1.35, 9.46, 10.3], [2.65, 1.3, 6.5], [4.25, 8.83, 0.06], [5.27, 8.32, 5.1], [8.96, 8.65, 0.08], [1.56, 9.73, 6.75], [4.83, 2.75, 7.88], [8.21, 7.24, 8.28], [10.5, 6.91, 9.93], [0.41, 5.66, 1.99], [2.16, 7.13, 0.88], [5.4, 5.53, 4.37], [8.47, 7.24, 3.27], [9.81, 4.69, 4.42], [6.42, 0.16, 4.13], [7.81, 6.2, 5.73], [9.56, 3.3, 1.87], [7.34, 1.5, 7.7], [5.33, 0.88, 9.66], [2.68, 0.94, 9.23], [6.64, 9.47, 9.23], [4.05, 4.17, 2.57], [5.63, 6.9, 1.99], [3.85, 3.25, 10.36], [7.56, 4.98, 2.93], [7.85, 6.06, 0.34], [6.73, 3.53, 0.83], [3.15, 6.87, 3.48], [3.99, 5.41, 8.75], [6.12, 2.76, 5.4], [9.79, 8.14, 5.89], [3.42, 3.75, 5.3], [9.72, 0.29, 6.55], [0.23, 1.55, 10.44], [6.6, 9.53, 1.44]], "O": [[2.78, 9.81, 4.38], [10.15, 5.61, 6.97], [1.5, 4.76, 10.19], [5.47, 7.44, 7.86], [7.15, 9.18, 6.62], [2.72, 7.64, 8.88], [0.5, 8.15, 3.46], [8.0, 0.65, 10.36], [1.39, 3.5, 3.28], [3.18, 1.7, 3.7], [6.71, 4.56, 8.91], [5.34, 0.37, 6.41], [2.31, 3.52, 8.08], [5.15, 1.39, 1.92], [3.29, 7.05, 6.42], [10.1, 9.18, 8.44], [9.24, 3.2, 6.88], [9.16, 9.88, 3.9], [2.34, 0.55, 1.37], [8.96, 3.66, 9.93], [4.5, 9.61, 2.57], [8.52, 1.63, 5.05], [5.53, 5.01, 6.69], [0.96, 3.41, 5.98], [3.97, 9.71, 8.08], [0.66, 0.74, 4.48], [7.4, 2.2, 2.93]], "Si": [[5.06, 4.2, 5.3], [6.97, 1.75, 4.36], [8.8, 1.68, 6.83], [5.85, 0.07, 2.5], [2.63, 0.08, 7.75], [3.8, 6.93, 7.92], [2.84, 4.31, 9.44], [9.73, 0.43, 4.84], [9.92, 2.77, 0.3], [2.97, 3.31, 3.64], [9.63, 8.28, 4.06], [7.83, 3.53, 2.13], [5.81, 1.85, 6.83], [5.18, 8.47, 1.49], [8.42, 5.72, 4.2], [6.93, 0.72, 9.13], [4.07, 1.98, 9.3], [8.79, 7.05, 9.94], [5.27, 4.42, 8.19], [7.37, 6.45, 2.05], [7.68, 9.68, 0.16], [1.94, 0.2, 5.39], [2.63, 8.26, 10.38], [10.53, 8.67, 9.91], [10.49, 9.38, 6.92], [9.03, 6.8, 6.75], [0.04, 4.29, 2.89], [0.93, 6.05, 0.41], [6.89, 8.28, 7.96], [4.44, 5.86, 3.03], [1.58, 0.58, 10.56], [10.22, 4.26, 6.05], [2.43, 3.02, 6.53], [4.86, 9.84, 9.45], [6.0, 9.73, 5.51], [7.52, 4.45, 10.29]]}}, "density": {"method": "The volume that VASP's r²SCAN+rVV10 gave after the learned potential's quench.", "known_error": "It was 4% from the measured density (root mean square) in 45 oxide glasses and dense films.", "g_per_cm3": 2.88}, "thermal_conductivity": {"method": "Calculated by the harmonic theory of Allen and Feldman, in r²SCAN+rVV10 without spin, by our plane-wave PAW DFT code. That relaxed the cell's atoms again at its volume, to 0.003 eV/Å, and found its force constants by perturbation theory, at 500 eV and Γ. They were interpolated to 4×4×4 wavevectors, with the long-ranged forces of the Born charges. A mode's diffusivity sums its couplings to the others by the heat flux, and we gave that sum's delta function a Gaussian's standard deviation of 1.7 meV, which is four spacings of the lower half of the modes. The modes have Bose–Einstein statistics, and the structure is frozen at every temperature. Anharmonicity, the long free paths of sound waves, any electrons' heat and a film's interfaces are left out.", "known_error": "It usually reads low, and it failed its check on films. For about 55 bulk oxide glasses at room temperature, it gave a median 0.8 of the measured value, and 0.65 to 1.1 for eight in ten. About a quarter of those were measured as diffusivities, which we multiplied by our own heat capacities. For 19 oxide and nitride films the median was 0.8 too, but that range was 0.5 to 1.6, and it predicted the changes between one laboratory's films no better than assuming none. In–Zn and In–Ga–Zn oxides read 0.45 to 0.75, and no oxide of Hf or Zr could be checked. Other temperatures are nearly unchecked, and the cold values can be much lower still, as Si₃N₄'s was at 100 K.", "cautions": ["Some of these results are doubtful; see the notes after them."], "at_300_k_w_per_m_k": 1.23, "along_x_y_and_z_at_300_k_w_per_m_k": [1.22, 1.24, 1.24], "by_temperature_w_per_m_k": {"100 K": 0.48, "150 K": 0.757, "200 K": 0.964, "250 K": 1.12, "300 K": 1.23, "400 K": 1.39, "500 K": 1.48, "600 K": 1.55}, "notes_on_the_results": {"cautions": ["In this cell, halving or doubling the Gaussian changes the value at 100 K by 11%."]}}, "dielectric_response": {"method": "Perturbation theory in r²SCAN+rVV10 by our DFT code, on a shifted 2×2×2 mesh, with the ions' part from the harmonic modes at Γ. One soft mode can dominate that part in a cell.", "known_error": "These weren't themselves checked against measurements. In 356 oxide cells both constants were a median 2% above those of a method in VASP, whose static constant erred by about 25% against measured oxides. That one was 1.6 to 1.8 times too high for five of nine films with much La or Zr, and only 0.4 to 0.6 of the four highest measured constants, those of Nb₂O₅, SrTa₂O₆, LaLuO₃ and a bismuth borate.", "electronic_dielectric_constant": 3.34, "static_dielectric_constant": 7.36, "mean_born_charges_e": {"Al": 2.86, "N": -2.26, "O": -1.92, "Si": 3.24}}, "run_times": ["r²SCAN+rVV10 relaxation, perturbation theory with a field and Allen–Feldman sums in our DFT code (103 atoms): 387 s on 16 vCPUs (AMD EPYC)."]}